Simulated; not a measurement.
{"formula": "Cd4CrPaO8", "space_group": "R3m", "property": "refractive index and optical absorption", "method": {"name": "r²SCAN+U by independent particles, moved to HSE06's gap, without excitons, local fields, phonons or spin–orbit coupling", "program": "dft", "known_error": "We have no test on magnets, and in our tests on 54 other crystals with direct gaps over 1.2 eV, it missed the refractive index measured below the gap by 3% on average."}, "notes": ["In a magnet one shift for all transitions is crude, and those within an ion's own shell, which colour many such crystals, are missing. If p, d or f levels of Pa form a band edge, spin–orbit coupling mixes them, which can brighten a weak or forbidden transition, though not one that parity forbids, and can shrink the spread between polarisations. r²SCAN+U misplaces the f levels of Pa, so the transitions from or to them are unreliable.", "The onsets share the error of HSE06's gap. In our tests on 44 magnetic insulators of 3d metals, HSE06 missed the measured gap, mostly an edge of absorption, by 0.7 eV on average, and was usually too wide.", "The remaining notes are on the crystal's structure and ground state.", "Few compounds of Pa have been made, so a missing competing phase is likelier than usual.", "In our tests on oxides, the gap in r²SCAN with a U missed measured ones by 0.5 eV on average, and was about as often too wide as too narrow.", "r²SCAN+U can choose the wrong magnetic order, or give one to a crystal that really has none."], "caution": "Some of these results are doubtful; see the notes after them.", "values": {"refractive_index_at_long_wavelengths": 2.18, "electronic_permittivity": 4.73, "refractive_index_at_589_nm": 2.33, "birefringence_at_long_wavelengths": 0.013, "birefringence_at_589_nm": 0.0, "abbe_number": null, "onset_of_direct_absorption_at_1_per_μm_eV": 2.37, "onset_above_band_gap_eV": 0.08, "onset_of_direct_absorption_at_10_per_μm_eV": 2.93, "direct_absorption_at_589_nm_per_μm": 0, "efficiency_of_an_ideal_solar_cell_0.5_μm_thick_by_direct_absorption_percent": 14.0}, "structure": {"cell": {"a": 6.411, "c": 16.551}, "sites": [["Cd", "3a", 0, 0, 0], ["Cd", "9b", 0.1611, 0.8389, 0.203], ["Cr", "3a", 0, 0, 0.366], ["Pa", "3a", 0, 0, 0.7313], ["O", "3a", 0, 0, 0.1293], ["O", "3a", 0, 0, 0.6067], ["O", "9b", 0.1574, 0.8426, 0.4428], ["O", "9b", 0.1892, 0.8108, 0.9645]], "relaxed_in": "r²SCAN+U (U = 1 eV on Cr)", "starting_structure": "a calculated one from the Alexandria database"}, "ground_state": {"method": "r²SCAN+U", "program": "dft", "energy_above_hull_meV_per_atom": 225, "magnetic_order": "antiferromagnetic", "kind_of_order_is_decided_in_this_method": false}, "notes_on_the_results": {"notes": ["Every transition is moved up by 1.01 eV, which makes the least direct gap 2.29 eV, as in HSE06. That is also its band gap.", "The transition across r²SCAN+U's least direct gap is weak: its Kane energy 2|p|²/m is 0.46 eV, as a mean over polarisations (0.00 across c and 1.4 along c). The first transition at that point whose mean Kane energy is 1 eV or more lies 0.43 eV higher.", "Some polarisation reaches 1 per μm at 2.30 eV, and at 2.68 eV all of them do, a spread of 0.38 eV. By axis, it is first reached at 2.68 eV across c and 2.30 eV along c.", "Up to 9 eV, the mean ε₂, smoothed by 0.1 eV, has peaks of 3.1 at 3.5 eV, 3.3 at 5.4 eV and 4.1 at 6.9 eV.", "The index rises by 0.1652 from 656 to 486 nm, for an Abbe number of 8.1, which doesn't count, since the crystal absorbs at or near those wavelengths.", "Sunlight (AM1.5G) offers 9.1 mA/cm² above the band gap of 2.29 eV, of which a film 500 nm thick on a mirror, with no reflection at its front, absorbs 7.7. With only the radiative loss of a perfect absorber with that gap, a film's efficiency would be 14.0%.", "The remaining notes are on the crystal's structure and ground state.", "The magnetic order is undecided, since the lowest states are too close to rank with confidence.", "The gap depends on the order: in r²SCAN+U and on the same k-points, another state, with a net moment of 3.0 μB per formula unit, has a gap that is 0.15 eV narrower."]}, "run_times": {"this_property": ["HSE06 single point with band energies (28 atoms, 25 k-points, bands at 5 k-points, spin-polarised): 10 min on 16 vCPUs (Intel Xeon).", "r²SCAN+U single point with independent-particle optics, 2 runs (28 atoms, 108 k-points, spin-polarised): 1.8 min (1 k-point for the optics, 70 empty bands) and 44 min (118 empty bands, k·p interpolation between the k-points) on 16 vCPUs (Intel Xeon).", "Together these used 15 vCPU-hours."]}}